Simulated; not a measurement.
{"formula": "TiRuSi", "space_group": "Ima2", "property": "relaxed structure and formation energy", "method": {"name": "r²SCAN", "program": "dft", "known_error": "On alloys and other crystals with few anions or none in our tests, it missed measured formation enthalpies by 0.05 eV per atom and volumes by 1.5% on average. Its competing phases and elements may have used one too. Put on one zero, their energies agreed within 0.13 meV per atom in nine of ten, but about one magnetic run in fifty ended in another state."}, "notes": ["A learned potential took the relaxation's first steps, and DFT finished it. No distortion of lower symmetry was looked for, except any that an order of spins or orbitals brings, so the crystal may be unstable against one.", "The hull is built from a list of measured and predicted phases of these elements, in the same method. Most of those were relaxed by a learned potential and then loosely by DFT, which in a few left the potential's cell as it was.", "In our tests the cohesive energies of 22 transition metals missed by 0.4 eV per atom on average, and a compound carries its elements' errors in proportion.", "The states at the Fermi level are averaged over about 0.1 eV.", "A label such as Ti1 counts that element's sites, in the structure's order.", "The formation energy is relative to ω-Ti (lower in r²SCAN than its usual form), hcp Ru and diamond Si."], "values": {"formation_energy_eV_per_atom": -0.924, "energy_above_hull_meV_per_atom": 0, "cohesive_energy_eV_per_atom": 6.14, "band_gap_eV": 0.0, "states_at_fermi_level_per_eV_per_atom": 0.31, "unenhanced_sommerfeld_coefficient_mJ_per_K2_per_mol_of_atoms": 0.73, "density_g_per_cm3": 6.95, "volume_Å3_per_atom": 14.1, "magnetic_order": "none", "dimensions_of_bonding": 3, "is_polar": true, "nearest_neighbours_Å": {"Ru–Si": 2.4, "Ti–Si": 2.61}, "neighbours": {"Ti1": "5 Si (4 at 2.62 and 1 at 2.66 Å), 6 Ru (2 at 2.76, 2 at 2.83 and 2 at 3.08 Å) and 3 Ti (1 at 3.18, 1 at 3.31 and 1 at 3.34 Å)", "Ti2": "5 Si (2 at 2.61, 2 at 2.63 and 1 at 2.64 Å), 6 Ru (2 at 2.78, 2 at 3.06 and 2 at 3.23 Å) and 4 Ti (1 at 3.18, 2 at 3.28 and 1 at 3.34 Å) [1 more Si at 3.21 Å]", "Ti3": "5 Si (2 at 2.61, 2 at 2.63 and 1 at 2.87 Å), 6 Ru (2 at 2.71, 2 at 2.74 and 2 at 2.82 Å) and 1 Ti at 3.31 Å", "Ru1": "4 Si (2 at 2.46 and 2 at 2.47 Å), 6 Ti (2 at 2.76, 2 at 2.82 and 2 at 3.06 Å) and 2 Ru at 2.83 Å", "Ru2": "4 Si (1 at 2.40, 1 at 2.44 and 2 at 2.45 Å), 6 Ti at 2.71 to 3.23 Å and 3 Ru (1 at 2.83, 1 at 2.86 and 1 at 3.03 Å)", "Si1": "6 Ru (2 at 2.40, 2 at 2.44 and 2 at 2.46 Å) and 3 Ti (1 at 2.64, 1 at 2.66 and 1 at 2.87 Å)", "Si2": "3 Ru (2 at 2.45 and 1 at 2.47 Å) and 6 Ti (2 at 2.61, 2 at 2.62 and 2 at 2.63 Å)"}, "shortest_distances_of_other_pairs_Å": {"Si–Si": 3.43}, "lowest_mixture_of_other_formulas": [{"formula": "Ru2TiSi", "space_group": "Fm-3m", "share_of_atoms": 0.667, "formation_energy_eV_per_atom": -0.968, "structure_is_from": "the Materials Project"}, {"formula": "TiSi", "space_group": "Pnma", "share_of_atoms": 0.333, "formation_energy_eV_per_atom": -0.796, "structure_is_from": "the Materials Project"}], "energy_above_that_mixture_meV_per_atom": -14}, "measured": ["Measured at an unlisted temperature: a = 7.035 Å, b = 11.192 Å and c = 6.473 Å (Johnson and Jeitschko, Journal of Solid State Chemistry 4, 123, 1972; COD 1523929). The relaxed volume is 0.4% smaller. In the measured cell, the relaxed fractional coordinates put every atom within 0.07 Å of its measured place.", "Measured: volume 14.16 Å³/atom (diffraction)."], "structure": {"cell": {"a": 7.056, "b": 11.141, "c": 6.458}, "sites": [["Ti", "4b", 0.25, 0.004, 0], ["Ti", "4b", 0.25, 0.2238, 0.3526], ["Ti", "4b", 0.25, 0.6954, 0.8797], ["Ru", "4a", 0, 0, 0.3294], ["Ru", "8c", 0.035, 0.6263, 0.2071], ["Si", "4b", 0.25, 0.031, 0.5902], ["Si", "8c", 0.0072, 0.6675, 0.5786]], "relaxed_in": "r²SCAN", "before_relaxation": {"source": "a measured one from the Crystallography Open Database", "space_group": "Ima2", "cell": {"a": 7.035, "b": 11.192, "c": 6.473}, "sites": [["Ti", "4b", 0.25, 0.0021, 0], ["Ti", "4b", 0.25, 0.2207, 0.3529], ["Ti", "4b", 0.25, 0.7004, 0.8786], ["Ru", "4a", 0, 0, 0.3323], ["Ru", "8c", 0.0295, 0.6236, 0.2022], ["Si", "4b", 0.25, 0.0253, 0.5877], ["Si", "8c", 0.006, 0.6675, 0.5775]]}}, "notes_on_the_results": {"notes": ["Learned potentials relaxed some other structures of this formula and put them higher, and DFT didn't calculate them, so one may still be lower. The nearest are in space groups P-62m and Pnma, and are estimated to lie about 30 and 65 meV per atom higher.", "The relaxed crystal is itself among the listed phases, one from the Materials Project, and the Materials Project or the COD lists a sample in its space group.", "No lower state came from starting with parallel or opposed spins."]}, "run_times": {"relaxation_and_ground_state": ["r²SCAN single point, 6 runs: from 13 s (18 atoms, 128 k-points, light settings) to 2.1 min (36 atoms, 64 k-points, spin-polarised, light settings) on 4 vCPUs, summing to 6.0 min.", "r²SCAN single point, 4 runs (spin-polarised, light settings): from 11 s (18 atoms, 128 k-points) to 67 s (36 atoms, 64 k-points) on 16 vCPUs, summing to 2.0 min.", "r²SCAN single point (36 atoms, 64 k-points, spin-polarised, light settings): 4 s on one H100 GPU.", "r²SCAN relaxation (18 atoms, 144 k-points, 7 steps): 44 s on 4 vCPUs (AMD EPYC 9R45).", "r²SCAN single point with band energies (18 atoms, 180 k-points, bands at 152 k-points): 2.0 min on 4 vCPUs (Intel Xeon Platinum 8259CL).", "Together these used 67 vCPU-minutes and 4 s of an H100."]}}